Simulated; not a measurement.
{"formula": "In2O3", "space_group": "Pbcn", "property": "barrier to an ion's migration", "of": {"ion": "In", "charge": 3, "mechanism": "vacancy", "path": "the easiest"}, "method": {"name": "r²SCAN in a supercell, on paths from nudged elastic bands in the learned potential PET-MAD", "program": "The DFT code, with UPET 0.3.1 and ASE 3.30 for the paths", "known_error": ""}, "notes": ["The barrier is the least energy, above the lowest form of one isolated vacancy, at which the hops that were found join into an endless path. The energy to make the vacancy, its binding to other defects, and zero-point motion are left out.", "The supercell has 80 atoms and repeats every 11.0 Å, with the crystal's lattice held. The vacancy is made by removing In³⁺, against a uniform background charge, so no polaron goes with it. A real vacancy may take a lower charge than that.", "The potential's own figures come from structures that the learned potential PET-MAD relaxed and DFT didn't. The potential was trained on r²SCAN, and has no notion of charge.", "The search follows a limited number of forms and hops, and can miss a lower path.", "Fixed settings of the search for hops, unless a run says otherwise: BFGS relaxes the defect's forms to 0.015 eV/Å or for 150 steps, whichever comes first. Each hop is first relaxed halfway along, in up to 5 of the roomiest ways past the atoms in between. Only hops that may bear on a barrier, and a few more, get a band, by one of those ways. Another way gets one only if its middle lies below that band's top, so a lower way can be missed. A band starts with 5 to 9 images between its ends, and has springs of 1 eV/Å² and the improved tangent. FIRE moves it to 0.3 eV/Å or for 25 steps, and then, with its top image climbing and looser limits for the others, to 0.04 eV/Å or for 80 steps. A band that passes a resting place is split there. A top image that hasn't settled is then moved on its own, by BFGS. A hop is given up if its ends relax to other places, if over 0.12 eV/Å is left on its top image, or if an atom jumps over 2.2 Å between images. In a larger cell BFGS relaxes each form and saddle to 0.01 eV/Å or for 110 steps, with a saddle kept from moving along its unstable mode, or along its band if none is found. It counts as lost there if its fastest atom's distance to one of its 4 nearest neighbours changes by over 0.3 Å. Any band still running 120 minutes into the search is stopped, and so is any relaxation at 180 minutes.", "Fixed settings of the denser bands in PET-MAD: up to 12 hops that still have no saddle, and may decide the easiest path or the barrier that was asked for, get such bands from two starts, and keep the lower. Those have 7 to 35 images between their ends, whatever number the run has set, and springs of 5 eV/Å². FIRE moves them whole for up to 250 steps, and only then do their top images climb, by BFGS. They are given up 220 minutes into the search, and in this potential the search's other two limits on time are 180 minutes longer than usual.", "Fixed settings of DFT's correction of a hop: it takes up to 10 quasi-Newton steps, which start from the potential's force constants and move no atom over 0.2 Å. They end once the next is predicted to change the energy by under 0.02 eV, or 0.06 after the last that is allowed, and that change is added. A saddle whose first forces reach 0.15 eV/Å (rms) is also tested by a step off it, if any step is left.", "The remaining notes are on the crystal's structure and ground state.", "The gap of an oxide of Zn, Cd, In or tetravalent Sn in r²SCAN is often half the real one."], "caution": "Some of these results are doubtful; see the notes after them.", "values": {"barrier_eV": 0.92, "path_crosses_the_crystal": "along b", "hops_calculated_in_DFT": [{"between": "two In sites", "length_Å": 3.5, "direction": "along ⟨120⟩", "saddle_above_the_lowest_form_eV": 0.92}, {"between": "two In sites", "length_Å": 3.54, "direction": "along ⟨102⟩", "saddle_above_the_lowest_form_eV": 1.06}], "neighbours_of_the_moving_ion": {"at_the_limiting_saddle": "4 O at 1.97 to 2.29 Å", "nearest_other_atom_there": "O at 2.85 Å", "nearest_O_there_had_they_not_moved": "1.78 to 2.49 Å", "nearest_O_when_it_is_on_its_lattice_site": "6 at 2.14 to 2.30 Å"}, "by_the_learned_potential_alone": {"barrier_without_size_correction_eV": 0.99, "energies_along_the_limiting_hop_without_size_correction_eV": [0.0, 0.51, 0.99, 0.88, 0.81, 0.83, 0.7, 0.32, 0.0], "limiting_hop_bows_by_Å": 0.4}}, "structure": {"cell": {"a": 7.974, "b": 5.516, "c": 5.611}, "sites": [["In", "8d", 0.1146, 0.2475, 0.0288], ["O", "4c", 0, 0.9573, 0.25], ["O", "8d", 0.1508, 0.3903, 0.3955]], "relaxed_in": "r²SCAN", "starting_structure": "a calculated one from the Materials Project"}, "ground_state": {"method": "r²SCAN", "program": "dft", "energy_above_hull_meV_per_atom": 39, "magnetic_order": "none"}, "notes_on_the_results": {"notes": ["The barrier isn't corrected for the strain between the defect and its periodic copies, which is often worth 0.1 eV. The potential's correction, from a cell of 320 atoms (15.7 Å), wasn't applied, since its energies shift there against each other by up to 0.19 eV, which is more than strain would explain, so the cell's size may matter more than usual. With the larger cell's energies, the potential's own barrier would go from 0.99 to 0.81 eV. No elastic band was run there, and its forms and saddles were only relaxed again, so one of them may have turned into another. By a sum over point charges, the charge's interaction with its copies makes the barrier too high by about 1.4 eV divided by the static permittivity, which wasn't calculated.", "On the potential's vacancy and saddle, r²SCAN found forces of 0.37 eV/Å (rms). Relaxing them in r²SCAN moved atoms by up to 0.06 Å. That took 2 steps for the vacancy and 2 steps for the saddle.", "Of 9 candidate hops, the potential has a finished band for 6. With no correction for the cell's size, it has the limiting hop's top at 0.99 eV. The lowest hops that this calculation left to the potential are one of 3.62 Å in the ac plane, with its top at 1.36 eV; one of 3.08 Å along ⟨102⟩, at 1.72 eV; one of 3.35 Å, at 1.78 eV. Those with no finished band include one of 3.95 Å along ⟨011⟩, whose roughly relaxed middle lies at 3.21 eV.", "By the potential alone, on structures that it relaxed and with its size corrections, joining hops into one network in the bc plane takes 0.12 eV more than its own easiest path.", "No barrier is given for all three directions, since DFT didn't settle the saddle in 10 steps from the learned potential's structure.", "In the supercell the potential has 0.99 eV for the saddle that limits its own easiest path, and on the same structures, with no atom moved, a second potential, PET-OMat, has 0.92 eV.", "The remaining notes are on the crystal's structure and ground state.", "The crystal lies 39 meV per atom above another structure of this formula, a measured one (COD 2310009) in space group Ia-3."]}, "run_times": {"this_property": ["The learned potential PET-MAD, relaxations and nudged elastic bands for a vacancy's hops, then single points of the smaller cell in PET-OMat (79 atoms, at least 6 paths, minima and saddles relaxed again with 319 atoms): 8.0 min on 16 vCPUs (AMD EPYC).", "The learned potential PET-MAD, finite-difference Hessian to precondition DFT's steps, 3 runs (79 atoms): 97 s to 1.7 min each on 4 vCPUs (AMD EPYC), summing to 5.0 min.", "r²SCAN single point, 11 runs (79 atoms, 1 k-point, charged cell): 17 to 24 s each on 4 vCPUs (AMD EPYC), summing to 4.0 min.", "Together these used 2.7 vCPU-hours."]}}